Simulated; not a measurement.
{"formula": "Ca2Ni4AsP3", "space_group": "P-4m2", "property": "plasma frequency and Fermi velocity", "method": {"name": "r²SCAN", "program": "The DFT code and BoltzTraP2 26.3.1", "known_error": "In our tests on 28 metals, its plasma frequencies missed the measured ones by 13% in the median and were mostly too high, most of all in the magnets Fe and FeSn, at 1.7 and 2.6 times the measured."}, "notes": ["BoltzTraP2 interpolated the bands from 324 irreducible k-points. The sums over the Fermi surface are at 300 K, without spin–orbit coupling. The plasma frequency is Drude's, unscreened. All electrons are taken to have one mean free path λ, which isn't calculated. Correlations that make electrons heavier are left out."], "values": {"plasma_frequency_eV": 3.91, "rms_fermi_velocity_1e5_m_per_s": 3.9, "resistivity_times_mean_free_path_1e-16_ohm_m2": 14.3, "lowest_plasma_frequency_eV": 3.44, "highest_plasma_frequency_eV": 4.13, "resistivity_times_mean_free_path_along_best_axis_1e-16_ohm_m2": 12.5, "resistivity_times_mean_free_path_along_worst_axis_1e-16_ohm_m2": 19.7}, "structure": {"cell": {"a": 3.986, "c": 9.294}, "sites": [["Ca", "2g", 0, 0.5, 0.2468], ["Ni", "1a", 0, 0, 0], ["Ni", "1b", 0.5, 0.5, 0], ["Ni", "2g", 0, 0.5, 0.627], ["As", "1c", 0.5, 0.5, 0.5], ["P", "1d", 0, 0, 0.5], ["P", "2g", 0, 0.5, 0.871]], "relaxed_in": "r²SCAN", "starting_structure": "a calculated one from the Alexandria database"}, "ground_state": {"method": "r²SCAN", "program": "dft", "energy_above_hull_meV_per_atom": 70, "magnetic_order": "none"}, "notes_on_the_results": {"notes": ["The plasma frequency is 4.13 eV in the ab plane and 3.44 along c, with a root mean square of 3.91. On their own k-mesh, these sums have 0.57 states per eV and atom at the Fermi level.", "The resistivity times λ is 12.5 × 10⁻¹⁶ Ω m² in the ab plane and 19.7 along c, with a harmonic mean of 14.3."]}, "run_times": {"this_property": ["r²SCAN single point with band energies (10 atoms, 294 k-points, bands at 60 k-points): 23 s on 4 vCPUs (AMD EPYC).", "r²SCAN single point with band energies, 4 runs (10 atoms, 294 k-points): from 11 s (bands at 147 k-points) to 25 s (bands at 320 k-points) on 16 vCPUs (AMD EPYC), summing to 69 s.", "BoltzTraP2, band interpolation and Boltzmann transport, 3 runs (10 atoms, 6 bands): from 4 s (60 irreducible k-points) to 6 s (324 irreducible k-points) on 4 vCPUs (AMD EPYC), summing to 15 s.", "Together these used 21 vCPU-minutes."]}}